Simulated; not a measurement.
{"series": "Responses to fields and strains: ZrO2 with 2n Al on cation sites and n anion vacancies, in a cell of 32 formula units, stress-free", "what_changes": "the number n", "about": "These values are gathered from the members' own records, and the series may have further members that aren't given here. A pair of members is compared in the methods that have both. The methods disagree on it if two put it in opposite orders, each by more than any stated margin, and it's otherwise too close to tell if one is within that margin. Signs are counted likewise. A percentage is null where the mean size is within the margin. Agreement between methods doesn't show that they're right.", "quantities": [{"quantity": "the polar phase's mean static permittivity", "methods_and_checks": ["DFT, for one domain at 0 K, from structures that the learned potential PET-MAD proposed. Each functional has its own relaxations. Against measurements, the static permittivity of stress-free cells in r²SCAN+rVV10 had errors of −31 to +145% (8 values) in HfO2 and its alloys and −11 to +27% (6 values) in ZrO2 and its alloys."], "members": [{"member": "n = 0 (Zr32O64)", "r²SCAN+rVV10": 25.0, "r²SCAN": 25.8, "PBEsol": 26.4, "LDA": 24.5, "HSE06": 24.8}, {"member": "n = 1 (Zr30Al2O63)", "r²SCAN+rVV10": 29.5, "r²SCAN": 29.7, "PBEsol": 31.2, "LDA": 31.0, "HSE06": 28.1}, {"member": "n = 2 (Zr28Al4O62)", "note": "No value in r²SCAN+rVV10. It relaxed to a structure nearer to the tetragonal phase."}, {"member": "n = 3 (Zr26Al6O61)", "note": "In every method the polar cell lies 29 to 35% of the way from the pure phase to the tetragonal phase, so its piezoelectric constants can be far from an undistorted one's.", "r²SCAN+rVV10": 25.5, "r²SCAN": 26.4, "PBEsol": 28.4, "LDA": 25.8, "HSE06": 26.1}], "agreement": {"margin": 0.3, "all methods": {"on_each_member's_sign": {"agree": 3, "disagree": 0}, "on_each_pair's_order": {"agree": 3, "disagree": 0}}, "r²SCAN against r²SCAN+rVV10": {"on_each_member's_sign": {"agree": 3, "disagree": 0}, "on_each_pair's_order": {"agree": 3, "disagree": 0}, "mean_difference": 0.633, "mean_absolute_difference_as_percent_of_the_mean_size": 2.4, "mean_absolute_difference_in_changes_between_members_as_percent_of_their_mean_size": 15.6}, "PBEsol against r²SCAN+rVV10": {"on_each_member's_sign": {"agree": 3, "disagree": 0}, "on_each_pair's_order": {"agree": 3, "disagree": 0}, "mean_difference": 2.0, "mean_absolute_difference_as_percent_of_the_mean_size": 7.5, "mean_absolute_difference_in_changes_between_members_as_percent_of_their_mean_size": 33.3}, "LDA against r²SCAN+rVV10": {"on_each_member's_sign": {"agree": 3, "disagree": 0}, "on_each_pair's_order": {"agree": 3, "disagree": 0}, "mean_difference": 0.433, "mean_absolute_difference_as_percent_of_the_mean_size": 2.9, "mean_absolute_difference_in_changes_between_members_as_percent_of_their_mean_size": 44.4}, "HSE06 against r²SCAN+rVV10": {"on_each_member's_sign": {"agree": 3, "disagree": 0}, "on_each_pair's_order": {"agree": 3, "disagree": 0}, "mean_difference": -0.333, "mean_absolute_difference_as_percent_of_the_mean_size": 2.7, "mean_absolute_difference_in_changes_between_members_as_percent_of_their_mean_size": 44.4}}}, {"quantity": "the polar phase's e33, in C/m²", "methods_and_checks": ["DFT, for one domain at 0 K, from structures that the learned potential PET-MAD proposed. Each functional has its own relaxations. Signs are for an axis along the polarisation, as counted from the fluorite structure. This quantity wasn't checked against measurements in HfO2 or ZrO2."], "members": [{"member": "n = 0 (Zr32O64)", "r²SCAN+rVV10": -1.66, "r²SCAN": -1.48, "PBEsol": -1.56, "LDA": -1.78, "HSE06": -1.41}, {"member": "n = 1 (Zr30Al2O63)", "r²SCAN+rVV10": -1.41, "r²SCAN": -1.07, "PBEsol": -1.49, "LDA": -2.04, "HSE06": -0.94}, {"member": "n = 2 (Zr28Al4O62)", "note": "No value in r²SCAN+rVV10. It relaxed to a structure nearer to the tetragonal phase."}, {"member": "n = 3 (Zr26Al6O61)", "note": "In every method the polar cell lies 29 to 35% of the way from the pure phase to the tetragonal phase, so its piezoelectric constants can be far from an undistorted one's.", "r²SCAN": -0.55, "PBEsol": -1.29, "LDA": -0.6, "HSE06": -0.66}]}, {"quantity": "the polar phase's d33 with its plane clamped, in pm/V", "methods_and_checks": ["DFT, for one domain at 0 K, from structures that the learned potential PET-MAD proposed. Each functional has its own relaxations. Signs are for an axis along the polarisation, as counted from the fluorite structure. This quantity wasn't checked against measurements in HfO2 or ZrO2."], "members": [{"member": "n = 0 (Zr32O64)", "r²SCAN+rVV10": -4.43, "r²SCAN": -3.9, "PBEsol": -4.29, "LDA": -4.76, "HSE06": -3.56}, {"member": "n = 1 (Zr30Al2O63)", "r²SCAN+rVV10": -4.19, "r²SCAN": -2.97, "PBEsol": -5.15, "LDA": -8.21, "HSE06": -2.5}, {"member": "n = 2 (Zr28Al4O62)", "note": "No value in r²SCAN+rVV10. It relaxed to a structure nearer to the tetragonal phase."}, {"member": "n = 3 (Zr26Al6O61)", "note": "In every method the polar cell lies 29 to 35% of the way from the pure phase to the tetragonal phase, so its piezoelectric constants can be far from an undistorted one's.", "r²SCAN": -1.17, "PBEsol": -3.17, "LDA": -1.26, "HSE06": -1.44}]}, {"quantity": "the tetragonal phase's mean static permittivity", "methods_and_checks": ["DFT, for one domain at 0 K, from structures that the learned potential PET-MAD proposed. Each functional has its own relaxations. Against measurements, the static permittivity of stress-free cells in r²SCAN+rVV10 had errors of −31 to +145% (8 values) in HfO2 and its alloys and −11 to +27% (6 values) in ZrO2 and its alloys."], "members": [{"member": "n = 0 (Zr32O64)", "r²SCAN+rVV10": 48.7, "r²SCAN": 56.8, "PBEsol": 51.5, "LDA": 40.2, "HSE06": 52.3}, {"member": "n = 1 (Zr30Al2O63)", "r²SCAN+rVV10": 41.5, "r²SCAN": 47.1, "PBEsol": 44.3, "LDA": 36.4, "HSE06": 45.4}, {"member": "n = 2 (Zr28Al4O62)", "note": "In every method the tetragonal cell has distorted with the cell's own period, and only 38 to 43% of the Hf and Zr that could have eight bonds keep them. That can halve its permittivity.", "r²SCAN+rVV10": 26.5, "r²SCAN": 27.8, "PBEsol": 28.1, "LDA": 26.0, "HSE06": 27.2}, {"member": "n = 3 (Zr26Al6O61)", "note": "In every method the tetragonal cell has distorted with the cell's own period, and only 55 to 62% of the Hf and Zr that could have eight bonds keep them. That can halve its permittivity.", "r²SCAN+rVV10": 24.9, "r²SCAN": 25.7, "PBEsol": 27.2, "LDA": 25.3, "HSE06": 24.1}], "agreement": {"margin": 0.4, "all methods": {"on_each_member's_sign": {"agree": 4, "disagree": 0}, "on_each_pair's_order": {"agree": 6, "disagree": 0}}, "r²SCAN against r²SCAN+rVV10": {"on_each_member's_sign": {"agree": 4, "disagree": 0}, "on_each_pair's_order": {"agree": 6, "disagree": 0}, "mean_difference": 3.95, "mean_absolute_difference_as_percent_of_the_mean_size": 11.2, "mean_absolute_difference_in_changes_between_members_as_percent_of_their_mean_size": 30.3}, "PBEsol against r²SCAN+rVV10": {"on_each_member's_sign": {"agree": 4, "disagree": 0}, "on_each_pair's_order": {"agree": 6, "disagree": 0}, "mean_difference": 2.37, "mean_absolute_difference_as_percent_of_the_mean_size": 6.7, "mean_absolute_difference_in_changes_between_members_as_percent_of_their_mean_size": 4.7}, "LDA against r²SCAN+rVV10": {"on_each_member's_sign": {"agree": 4, "disagree": 0}, "on_each_pair's_order": {"agree": 6, "disagree": 0}, "mean_difference": -3.42, "mean_absolute_difference_as_percent_of_the_mean_size": 10.2, "mean_absolute_difference_in_changes_between_members_as_percent_of_their_mean_size": 36.2}, "HSE06 against r²SCAN+rVV10": {"on_each_member's_sign": {"agree": 4, "disagree": 0}, "on_each_pair's_order": {"agree": 6, "disagree": 0}, "mean_difference": 1.85, "mean_absolute_difference_as_percent_of_the_mean_size": 6.4, "mean_absolute_difference_in_changes_between_members_as_percent_of_their_mean_size": 19.7}}}, {"quantity": "the monoclinic phase's mean static permittivity", "methods_and_checks": ["DFT, for one domain at 0 K, from structures that the learned potential PET-MAD proposed. Each functional has its own relaxations. Against measurements, the static permittivity of stress-free cells in r²SCAN+rVV10 had errors of −31 to +145% (8 values) in HfO2 and its alloys and −11 to +27% (6 values) in ZrO2 and its alloys."], "members": [{"member": "n = 0 (Zr32O64)", "r²SCAN+rVV10": 19.8, "r²SCAN": 20.1, "PBEsol": 20.6, "LDA": 19.5, "HSE06": 19.2}, {"member": "n = 1 (Zr30Al2O63)", "r²SCAN+rVV10": 19.0, "r²SCAN": 19.3, "PBEsol": 19.9, "LDA": 18.9, "HSE06": 18.6}, {"member": "n = 2 (Zr28Al4O62)", "r²SCAN+rVV10": 19.5, "r²SCAN": 20.5, "PBEsol": 20.1, "LDA": 18.9, "HSE06": 19.1}, {"member": "n = 3 (Zr26Al6O61)", "r²SCAN+rVV10": 19.4, "r²SCAN": 19.9, "PBEsol": 20.3, "LDA": 19.2, "HSE06": 19.4}], "agreement": {"margin": 0.2, "all methods": {"on_each_member's_sign": {"agree": 4, "disagree": 0}, "on_each_pair's_order": {"agree": 2, "disagree": 2, "too_close_to_tell": 2}}, "r²SCAN against r²SCAN+rVV10": {"on_each_member's_sign": {"agree": 4, "disagree": 0}, "on_each_pair's_order": {"agree": 3, "disagree": 1, "too_close_to_tell": 2}, "mean_difference": 0.525, "mean_absolute_difference_as_percent_of_the_mean_size": 2.7, "mean_absolute_difference_in_changes_between_members_as_percent_of_their_mean_size": 92.0}, "PBEsol against r²SCAN+rVV10": {"on_each_member's_sign": {"agree": 4, "disagree": 0}, "on_each_pair's_order": {"agree": 4, "disagree": 0, "too_close_to_tell": 2}, "mean_difference": 0.8, "mean_absolute_difference_as_percent_of_the_mean_size": 4.1, "mean_absolute_difference_in_changes_between_members_as_percent_of_their_mean_size": 40.0}, "LDA against r²SCAN+rVV10": {"on_each_member's_sign": {"agree": 4, "disagree": 0}, "on_each_pair's_order": {"agree": 4, "disagree": 0, "too_close_to_tell": 2}, "mean_difference": -0.3, "mean_absolute_difference_as_percent_of_the_mean_size": 1.5, "mean_absolute_difference_in_changes_between_members_as_percent_of_their_mean_size": 64.0}, "HSE06 against r²SCAN+rVV10": {"on_each_member's_sign": {"agree": 4, "disagree": 0}, "on_each_pair's_order": {"agree": 3, "disagree": 0, "too_close_to_tell": 3}, "mean_difference": -0.35, "mean_absolute_difference_as_percent_of_the_mean_size": 1.8, "mean_absolute_difference_in_changes_between_members_as_percent_of_their_mean_size": 72.0}}}]}